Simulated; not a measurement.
{"formula": "MgSnO3", "space_group": "I4/mcm", "property": "refractive index and optical absorption", "method": {"name": "r²SCAN by independent particles, moved to HSE06's gap, without excitons, local fields, phonons or spin–orbit coupling", "program": "dft", "known_error": "In our tests on 54 crystals with direct gaps over 1.2 eV, it missed the refractive index measured below the gap by 3% on average, while Abbe numbers were about a quarter too high, and absorption near the edge was often only half the measured."}, "notes": ["The onsets share the error of HSE06's gap. In our tests on 31 oxides and halides of Zn, Cd, Ga, In, Ge, Sn or Sb, HSE06's gap was nearly always narrower than the measured one, by 0.55 eV on average.", "The remaining notes are on the crystal's structure and ground state.", "The gap of an oxide of Zn, Cd, In or tetravalent Sn in r²SCAN is often half the real one."], "structure": {"cell": {"a": 5.491, "c": 7.815}, "sites": [["Mg", "4b", 0, 0.5, 0.25], ["Sn", "4c", 0, 0, 0], ["O", "4a", 0, 0, 0.25], ["O", "8h", 0.1615, 0.6615, 0]], "relaxed_in": "r²SCAN", "starting_structure": "a guess, made by putting other elements into another crystal's structure, and relaxing or resizing it with learned potentials"}, "values": {"refractive_index_at_long_wavelengths": 1.88, "electronic_permittivity": 3.54, "refractive_index_at_589_nm": 1.92, "refractive_index_at_589_nm_by_polarisation": {"across c": 1.93, "along c": 1.91}, "birefringence_at_long_wavelengths": 0.005, "birefringence_at_589_nm": 0.016, "abbe_number": 29, "onset_of_direct_absorption_at_1_per_μm_eV": 3.58, "onset_above_band_gap_eV": 0.29, "onset_of_direct_absorption_at_10_per_μm_eV": 5.04, "direct_absorption_at_589_nm_per_μm": 0, "efficiency_of_an_ideal_solar_cell_0.5_μm_thick_by_direct_absorption_percent": 0.8}, "ground_state": {"method": "r²SCAN", "program": "dft", "energy_above_hull_meV_per_atom": 369, "magnetic_order": "none"}, "notes_on_the_results": {"notes": ["Every transition is moved up by 0.87 eV, which makes the least direct gap 3.57 eV, as in HSE06. The band gap in HSE06 is 3.29 eV, and without phonons nothing is absorbed between the two.", "The transition across r²SCAN's least direct gap, at Γ, is allowed: its Kane energy 2|p|²/m is 4.51 eV, as a mean over polarisations (6.8 across c and 0.00 along c). That is summed over the 4 transitions within about 0.03 eV of the lowest.", "Some polarisation reaches 1 per μm at 3.57 eV, and at 4.51 eV all of them do, a spread of 0.94 eV. By axis, it is first reached at 3.57 eV across c and 4.51 eV along c.", "Up to 11 eV, the mean ε₂, smoothed, has a peak of 2.9 at 8.1 eV.", "The remaining notes are on the crystal's structure and ground state.", "Another structure of this formula, one from the Materials Project in space group R-3, lies 360 meV per atom below the crystal."]}, "run_times": {"this_property": ["HSE06 single point with band energies (10 atoms, 75 k-points, bands at 4 k-points): 15 s on 16 vCPUs (AMD EPYC).", "r²SCAN single point with independent-particle optics, 2 runs (10 atoms, 5×5×5 k-mesh): 5 s (1 k-point for the optics, 16 empty bands) and 38 s (28 empty bands) on 4 vCPUs (AMD EPYC).", "Together these used 6.9 vCPU-minutes."]}}